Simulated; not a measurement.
{"formula": "C11H15N5O2", "space_group": "P-1", "property": "relaxed structure and formation energy", "method": {"name": "r²SCAN+rVV10", "program": "dft", "known_error": "On molecular and organic crystals with hydrogen in our tests, none with a Hubbard U, it put 14 formation energies 0.1 eV per atom below their measured enthalpies, and made volumes 5% too small, on average. Its competing phases and elements may have used any of our builds. Put on one zero, their energies agreed within 0.13 meV per atom in nine of ten, but about one magnetic run in fifty ended in another state."}, "notes": ["The hull is built from a list of measured and predicted phases of these elements, in the same method. Most of those were relaxed by a learned potential and then loosely by DFT, which in a few left the potential's cell as it was.", "The formation energy leaves out zero-point energy, which matters with so much hydrogen, and in our tests those of compounds rich in N–H bonds lay 0.06 to 0.19 eV per atom below their measured enthalpies.", "The cohesive energy is relative to free atoms, and not to free molecules.", "An organic compound can lie far above the hull and still keep, since its bonds change only over high barriers.", "The groups are judged by their atoms' distances, and leave out bonds to metals.", "A label such as C1 counts that element's sites, in the structure's order.", "The formation energy is relative to graphite, H₂ molecules, O₂ molecules and N₂ molecules.", "Our list of phases has no other structure of this formula, so none was compared.", "In a crystal of molecules, the gap in r²SCAN+rVV10 was typically 35 to 45% narrower than by G₀W₀ in our tests."], "values": {"formation_energy_eV_per_atom": -0.234, "energy_above_hull_meV_per_atom": 142, "cohesive_energy_eV_per_atom": 4.76, "band_gap_eV": 3.58, "gap_is_direct": false, "least_direct_gap_eV": 3.61, "density_g_per_cm3": 1.47, "volume_Å3_per_atom": 8.51, "magnetic_order": "none", "covalent_groups_of_non_metals_per_formula_unit": {"C11H15N5O2": 1}, "dimensions_of_bonding": 0, "is_polar": false, "nearest_neighbours_Å": {"H–N": 1.02, "H–O": 1.04, "C–H": 1.08, "C–O": 1.23, "C–N": 1.32}, "neighbours": {"C1 and C7": "2 N at 1.34 to 1.37 Å and 1 C at 1.39 to 1.41 Å", "C2": "2 O at 1.23 and 1.32 Å (123° apart) and 1 C at 1.50 Å", "C3": "1 N at 1.38 Å and 2 C at 1.39 and 1.41 Å", "C4 and C8": "1 H at 1.08 to 1.09 Å and 2 N at 1.32 to 1.36 Å (N–C–N 113 to 128°)", "C5, C9, C10 and C11": "2 H at 1.09 to 1.10 Å (106° apart) and 2 C at 1.50 to 1.52 Å (C–C–C 110 to 115°)", "C6": "2 H at 1.10 Å (107° apart), 1 N at 1.46 Å and 1 C at 1.52 Å (N–C–C 108°)", "H1": "1 O at 1.04 Å, facing 1 N at 1.59 Å (O–H···N 171°)", "H2, H4, H5, H6, H7, H8, H9, H10, H11, H12, H13 and H14": "1 C at 1.08 to 1.10 Å", "H3": "1 N at 1.02 Å, facing 1 O at 1.91 Å (N–H···O 172°)", "H15": "1 N at 1.05 Å, facing 1 N at 1.78 Å (N–H···N 169°)", "O1": "1 H at 1.04 Å and 1 C at 1.32 Å", "O2": "1 C at 1.23 Å", "N1, N3 and N4": "2 C at 1.32 to 1.38 Å (105 to 119° apart)", "N2 and N5": "1 H at 1.02 to 1.05 Å and 2 C at 1.34 to 1.46 Å (C–N–C 106 to 125°)"}, "lowest_mixture_of_other_formulas": [{"formula": "NH3", "space_group": "P2_13", "share_of_atoms": 0.364, "formation_energy_eV_per_atom": -0.365, "structure_is_from": "the Materials Project"}, {"formula": "NH4CH2O2N", "space_group": "Ibam", "share_of_atoms": 0.333, "formation_energy_eV_per_atom": -0.731, "structure_is_from": "the Materials Project"}, {"formula": "C", "share_of_atoms": 0.303}], "energy_above_that_mixture_meV_per_atom": 142}, "structure": {"cell": {"a": 7.024, "b": 9.157, "c": 9.133, "alpha": 102.24, "beta": 91.53, "gamma": 101.29}, "sites": [["C", "2i", 0.0138, 0.2206, 0.1051], ["C", "2i", 0.1486, 0.7449, 0.4391], ["C", "2i", 0.1433, 0.1505, 0.1731], ["C", "2i", 0.1758, 0.172, 0.8887], ["C", "2i", 0.2189, 0.6558, 0.3006], ["C", "2i", 0.2606, 0.6453, 0.882], ["C", "2i", 0.2824, 0.0947, 0.0848], ["C", "2i", 0.3164, 0.0584, 0.312], ["C", "2i", 0.3729, 0.5766, 0.7544], ["C", "2i", 0.3799, 0.5769, 0.3378], ["C", "2i", 0.4762, 0.5071, 0.2002], ["H", "2i", 0.0789, 0.2006, 0.4656], ["H", "2i", 0.0956, 0.5754, 0.2345], ["H", "2i", 0.1601, 0.7567, 0.7231], ["H", "2i", 0.1845, 0.1816, 0.7725], ["H", "2i", 0.1779, 0.5567, 0.9325], ["H", "2i", 0.2715, 0.7374, 0.2312], ["H", "2i", 0.2683, 0.4974, 0.6689], ["H", "2i", 0.3593, 0.725, 0.9718], ["H", "2i", 0.3197, 0.4873, 0.3967], ["H", "2i", 0.3772, 0.0251, 0.4065], ["H", "2i", 0.3662, 0.4291, 0.1176], ["H", "2i", 0.4445, 0.6673, 0.7011], ["H", "2i", 0.4553, 0.4026, 0.8547], ["H", "2i", 0.4905, 0.6591, 0.4166], ["H", "2i", 0.4899, 0.0147, 0.8545], ["O", "2i", 0.0405, 0.2622, 0.5653], ["O", "2i", 0.2588, 0.8185, 0.5478], ["N", "2i", 0.0368, 0.2315, 0.9612], ["N", "2i", 0.1263, 0.7231, 0.8204], ["N", "2i", 0.167, 0.1265, 0.3159], ["N", "2i", 0.3039, 0.1015, 0.9406], ["N", "2i", 0.3912, 0.036, 0.1755]], "relaxed_in": "r²SCAN+rVV10", "before_relaxation": {"source": "a measured one from the Crystallography Open Database", "space_group": "P-1", "cell": {"a": 7.159, "b": 9.126, "c": 9.472, "alpha": 102.47, "beta": 91.99, "gamma": 98.39}, "sites": [["C", "2i", 0.0133, 0.2231, 0.1091], ["C", "2i", 0.146, 0.7502, 0.4419], ["C", "2i", 0.1466, 0.1539, 0.1737], ["C", "2i", 0.1681, 0.1711, 0.899], ["C", "2i", 0.2159, 0.662, 0.3071], ["C", "2i", 0.2612, 0.6392, 0.8763], ["C", "2i", 0.2824, 0.0974, 0.0876], ["C", "2i", 0.3261, 0.0656, 0.3066], ["C", "2i", 0.3676, 0.5641, 0.7532], ["C", "2i", 0.3885, 0.5959, 0.3358], ["C", "2i", 0.4771, 0.5175, 0.2035], ["H", "2i", 0.0679, 0.2095, 0.4846], ["H", "2i", 0.1162, 0.5804, 0.2602], ["H", "2i", 0.1331, 0.7269, 0.7295], ["H", "2i", 0.1736, 0.1788, 0.8029], ["H", "2i", 0.1964, 0.5634, 0.9228], ["H", "2i", 0.2441, 0.7284, 0.2407], ["H", "2i", 0.2776, 0.4914, 0.6842], ["H", "2i", 0.3486, 0.711, 0.948], ["H", "2i", 0.3559, 0.5233, 0.3956], ["H", "2i", 0.3796, 0.0379, 0.3859], ["H", "2i", 0.3808, 0.4448, 0.1401], ["H", "2i", 0.4233, 0.641, 0.7041], ["H", "2i", 0.4705, 0.408, 0.8495], ["H", "2i", 0.4828, 0.6769, 0.3915], ["H", "2i", 0.5, 0.006, 0.8521], ["O", "2i", 0.0369, 0.2516, 0.5638], ["O", "2i", 0.2488, 0.8183, 0.5465], ["N", "2i", 0.0288, 0.2316, 0.9698], ["N", "2i", 0.1246, 0.7178, 0.8177], ["N", "2i", 0.1759, 0.1326, 0.3125], ["N", "2i", 0.2996, 0.1015, 0.9476], ["N", "2i", 0.3957, 0.0405, 0.1745]]}}, "measured": ["Measured at 300 K: a = 7.159 Å, b = 9.126 Å, c = 9.472 Å, α = 102.47°, β = 91.99° and γ = 98.39° (New Journal of Chemistry, 2020; COD 7059719). The relaxed volume is 5.8% smaller. In the measured cell, the relaxed fractional coordinates put every atom but H within 0.19 Å of its measured place, and every H within 0.39 Å. A measured place of H is often rough, above all where it was found with X-rays, which hardly see H and put it too near the atom that it is bonded to."], "notes_on_the_results": {"notes": ["DFT reaches this structure both by itself and after a learned potential has taken the relaxation's first steps. No distortion of lower symmetry was looked for, except any that an order of spins or orbitals brings, so the crystal may be unstable against one.", "Its volume ends 6% smaller than in the measured structure from which it began. The calculation leaves out thermal and zero-point expansion.", "The strongest bonds, judged by their lengths, form separate C₁₁H₁₅O₂N₅ groups, and the shortest contact between those is H–N at 1.59 Å. Between atoms other than H it is O–N at 2.62 Å.", "No moments survive from a start with parallel spins.", "The band gap is indirect, from the zone-boundary point k = (0.5, 0, −0.5) to a point near k = (0.29, −0.28, 0.39). The least direct gap lies at a point near k = (0.44, −0.01, 0.21). Here k is in the reciprocal axes of the conventional cell."]}, "run_times": {"relaxation_and_ground_state": ["The learned potential PET-MAD, first guess at the structure, which DFT may not use (66 atoms): 46 s on 4 vCPUs (Intel Xeon).", "r²SCAN+rVV10 single point, 2 runs (66 atoms, 18 k-points, spin-polarised): 11 to 13 s each on 16 vCPUs (AMD EPYC).", "r²SCAN+rVV10 relaxation, 5 runs (66 atoms): from 11 s (18 k-points, 2 steps) to 35 s (18 k-points, 17 steps) on 16 vCPUs (AMD EPYC), summing to 1.9 min.", "r²SCAN+rVV10 single point with band energies, 3 runs (66 atoms, 18 k-points): from 12 s (bands at 15 k-points) to 19 s (bands at 59 k-points) on 16 vCPUs (AMD EPYC), summing to 50 s.", "Together these used 52 vCPU-minutes."]}}